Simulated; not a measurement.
{"formula": "RbPtGe2", "space_group": "Cmcm", "property": "electric field gradients and quadrupole couplings", "method": {"name": "r²SCAN", "program": "dft", "known_error": "These runs use's own PAW data, which differ from the ground state's."}, "notes": ["The gradients are for atoms at rest. Vzz is the tensor's principal value of largest size. A coupling is the size of eQVzz/h, for the isotope's tabulated quadrupole moment Q (Stone, IAEA, INDC(NDS)-0833, 2021).", "Spin–orbit coupling is left out, which can move the gradients at and beside Pt. In our tests it moved some heavy elements' by next to nothing, and Bi's in Bi₂Se₃ by over half.", "We haven't compared a gradient at Pt with measurement, so the known error doesn't cover it."], "caution": "Some of these results are doubtful; see the notes after them.", "structure": {"cell": {"a": 4.091, "b": 13.368, "c": 7.28}, "sites": [["Rb", "4c", 0, 0.0417, 0.25], ["Pt", "4c", 0, 0.7749, 0.25], ["Ge", "8f", 0, 0.3204, 0.0529]], "relaxed_in": "r²SCAN", "starting_structure": "a calculated one from the Alexandria database"}, "values": {"sites": {"Rb": {"Vzz_1e21_V_per_m2": -4.96, "asymmetry": 0.65, "isotope": "87Rb", "quadrupole_coupling_size_MHz": 16.0, "highest_NQR_line_MHz": 8.54}, "Pt": {"Vzz_1e21_V_per_m2": 20.5, "asymmetry": 0.09, "Vzz_axis": "along b"}, "Ge": {"Vzz_1e21_V_per_m2": -2.56, "asymmetry": 0.57, "isotope": "73Ge", "quadrupole_coupling_size_MHz": 12.1, "highest_NQR_line_MHz": 1.97}}}, "ground_state": {"method": "r²SCAN", "program": "dft", "energy_above_hull_meV_per_atom": 16, "magnetic_order": "none"}, "notes_on_the_results": {"notes": ["By Löwdin's projections in the DFT code, Pt's d orbitals hold 9.00 electrons, and dxy + dx²−y² − (dxz + dyz)/2 − dz² is −0.23, with z along the axis of Vzz. These counts move charge from anions to cations, so they compare only between sites with like neighbours, and to about 0.03 electron. A positive imbalance makes Vzz more positive, but uneven p orbitals, which aren't counted, often outweigh it.", "The gradient at Pt is what is left of large parts that cancel.", "At Rb and Ge, a coarser mesh of k-points may change the gradient by up to a quarter, or by 0.04 × 10²¹ V/m² where it is small."]}, "run_times": {"this_property": ["r²SCAN single point with electric field gradients (8 atoms, 1,920 k-points): 1.8 min on 4 vCPUs (Intel Xeon).", "r²SCAN single point with electric field gradients on a coarser k-mesh as a check (8 atoms, 1,120 k-points): 2.5 min on 4 vCPUs (Intel Xeon).", "r²SCAN single point (8 atoms, 480 k-points): 28 s on 4 vCPUs (Intel Xeon).", "Together these used 19 vCPU-minutes."]}}